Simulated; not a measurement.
{"formula": "La3ONSe2", "space_group": "C2/m", "property": "surface energy and band edges", "of": {"face": "(2 0 -1)", "termination": "O, with La at 0.76 Å beneath it as cut"}, "method": {"name": "r²SCAN on a slab, with HSE06 for the band edges that are marked so", "program": "dft", "known_error": "In our tests on ten faces, ionisation energies were on average 0.4 eV off in HSE06 and 0.8 in r²SCAN, and up to 1.1 and 1.7 too low (MgO), and seven faces' affinities 0.3 and 0.4 eV off on average, and up to 0.9 and 1.2; the surface energy is untested."}, "notes": ["The cut breaks 7.7 La–Se (3.13 to 3.37 Å) and 3.9 La–O (2.47 Å) bonds per nm², for the two new faces together.", "The slab is bare and stoichiometric. A learned potential (PET-OMat) chose its cut and starting positions, from which r²SCAN relaxed it, with its middle held. A reconstruction may have been missed.", "The remaining notes are on the crystal's structure and ground state.", "The gap in r²SCAN is typically 20 to 30% too narrow, by our tests."], "caution": "Some of these results are doubtful; see the notes after them.", "values": {"surface_energy_J_per_m2": 0.47, "ionisation_energy_eV": 4.53, "electron_affinity_eV": 2.36, "ionisation_energy_hse06_eV": 4.89, "electron_affinity_hse06_eV": 2.2, "gap_at_face_eV": 2.18, "tensile_surface_stress_averaged_over_directions_N_per_m": 0.9, "outer_atoms_move_out_from_slab_middle_A": {"O": -0.29}}, "structure": {"cell": {"a": 16.218, "b": 4.165, "c": 10.097, "beta": 94.52}, "sites": [["La", "4i", 0.0327, 0, 0.2713], ["La", "4i", 0.2044, 0, 0.6738], ["La", "4i", 0.388, 0, 0.047], ["O", "4i", 0.4721, 0, 0.8539], ["N", "4i", 0.1047, 0, 0.8165], ["Se", "4i", 0.206, 0, 0.1553], ["Se", "4i", 0.3784, 0, 0.5126]], "relaxed_in": "r²SCAN", "starting_structure": "a calculated one, made by putting other elements into a structure from the Materials Project or the Crystallography Open Database and relaxing it with the learned potential PET-OMat", "slab": {"atoms": 42, "thickness_A": 19.7, "surface_cell": {"a": 4.16, "b": 12.61, "gamma": 80.5}}}, "ground_state": {"method": "r²SCAN", "program": "dft", "energy_above_hull_meV_per_atom": 6, "magnetic_order": "none"}, "notes_on_the_results": {"notes": ["The surface stress isn't converged with thickness: a thinner slab gives 0.6 N/m."]}, "run_times": {"this_property": ["The learned potential PET-OMat, first guess at the structure, which DFT may not use (14 atoms): 10 s on 4 vCPUs (AMD EPYC).", "The learned potential PET-OMat, screening and relaxations of candidate slabs, 3 runs (at most 128 atoms): from 29 s (1 face) to 6.9 min (16 faces) on 16 vCPUs (AMD EPYC), summing to 8.0 min.", "r²SCAN relaxation in a fixed cell, 6 runs (cell with vacuum): from 21 s (28 atoms, 8 k-points, 4 steps) to 82 s (112 atoms, 2 k-points, 8 steps) on 16 vCPUs (AMD EPYC), summing to 4.1 min.", "r²SCAN single point, 6 runs: from 19 s (14 atoms, 40 k-points) to 36 s (28 atoms, 10 k-points, cell with vacuum) on 4 vCPUs (AMD EPYC), summing to 2.6 min.", "r²SCAN single point, 6 runs (cell with vacuum): from 19 s (28 atoms, 15 k-points) to 86 s (112 atoms, 4 k-points) on 16 vCPUs (AMD EPYC), summing to 3.7 min.", "r²SCAN single point with band energies, 3 runs (cell with vacuum): from 59 s (42 atoms, 15 k-points, bands at 32 k-points) to 3.6 min (112 atoms, 4 k-points, bands at 14 k-points) on 16 vCPUs (AMD EPYC), summing to 5.8 min.", "r²SCAN single point with band energies, 2 runs (14 atoms, bands at 1 k-point): 14 s (36 k-points) and 15 s (24 k-points) on 4 vCPUs (AMD EPYC).", "HSE06 single point with band energies (14 atoms, 36 k-points, bands at 3 k-points): 28 s on 16 vCPUs (AMD EPYC).", "HSE06 single point, 3 runs (cell with vacuum): from 30 s (28 atoms, 3 k-points) to 2.8 min (70 atoms, 2 k-points) on 16 vCPUs (AMD EPYC), summing to 4.3 min.", "Together these used 7.2 vCPU-hours.", "These runs were for 3 cuts of its faces together."]}}